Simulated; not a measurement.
{"formula": "AgAl3As2Te2", "space_group": "P-4m2", "property": "point defect", "of": {"defect": "O on As's site"}, "method": {"name": "r²SCAN+rVV10 supercell at one k-point, searched from several starting structures in PBEsol, corrected for its size, and set against HSE06's band edges", "program": "VASP 6.6.1, with our DFT code for the band edges and the permittivity, and pydefect 0.10.1 for the correction"}, "notes": ["Charges from +1 to −1 were calculated, in a supercell of 64 atoms whose images lie 11.7 Å apart. There, at one mean-value k-point, away from Γ, VASP relaxed 13 defect structures with PBEsol, and then, with r²SCAN+rVV10, the best at each charge that the defect held. A relaxation stops, often at its first step in the second functional, once it is predicted to gain under 4 meV more in the first or 8 meV in the second, and that gain is counted. One that runs out of steps may have up to 50 meV left. The size correction (after Kumagai and Oba) uses a static permittivity of 9.8.", "O₂ is taken as no richer than at 1000 K and 1 bar, and all else is at 0 K.", "Only the nearest neighbours are listed, so longer bonds may be left out.", "The remaining notes are on the crystal's structure and ground state.", "r²SCAN+rVV10 puts Cu's and Ag's filled d levels too high, so such a compound's gap is typically 0.6 to 1.1 eV too narrow, and can close."], "caution": "Some of these results are doubtful; see the notes after them.", "values": {"host_band_gap_eV": 1.53, "stable_charges": [1, -1], "transition_levels": [{"charges": "+1/-1", "above_valence_band_eV": 0.49, "below_conduction_band_eV": 1.04}], "formation_energy_with_fermi_level_at_valence_band_top_eV": {"+1": 2.62, "-1": 3.6}, "formation_energy_with_fermi_level_in_mid_gap_eV": 2.83, "growth_for_these_energies": {"favours_the_defect": "most", "chemical_potentials_from_elements_at_0_K_eV": {"O": -5.29, "As": -0.73}, "in_equilibrium_with": ["the phases into which the crystal would decompose, in its place", "elemental Ag", "solid AlAs from the Materials Project", "solid AgAlTe₂ from the Materials Project", "solid Al₂O₃ from the Materials Project", "solid Al₂Te₃ from the Materials Project"]}}, "structure": {"cell": {"a": 4.123, "c": 12.369}, "sites": [["Ag", "1a", 0, 0, 0], ["Al", "1d", 0, 0, 0.5], ["Al", "2f", 0.5, 0.5, 0.2775], ["As", "2g", 0, 0.5, 0.3886], ["Te", "2g", 0, 0.5, 0.8522]], "relaxed_in": "r²SCAN+rVV10", "starting_structure": "a calculated one, made by putting other elements into a structure from the Materials Project or the Crystallography Open Database and relaxing it with the learned potential PET-OMat"}, "ground_state": {"method": "r²SCAN+rVV10", "program": "our DFT code", "energy_above_hull_meV_per_atom": 32, "magnetic_order": "none"}, "notes_on_the_results": {"notes": ["Aligned by the mean electrostatic potential, HSE06's valence-band top lies 0.30 eV below r²SCAN+rVV10's, and its conduction-band bottom 0.13 eV above r²SCAN+rVV10's, whose gap is 1.10 eV with the supercell's settings. These values leave out spin–orbit coupling, which narrows the ground state's gap by 0.03 eV. Unless it is said below, a deep level stays put while those edges move, so its depth changes by that edge's shift.", "The level (+1/−1) takes more than one electron at once (negative U), and there the charge 0 lies 0.40 eV higher by a hydrogen-like estimate.", "At a charge of +1, it has 3 Al at 1.88 to 1.93 Å, where As had 4 Al at 2.48 Å (of which 1 Al is now 4.72 Å away), and lies 0.7 Å off the site, and one Al atom has moved 1.6 Å away from the defect's site. At a charge of −1, it has 3 Al at 1.83 to 1.99 Å, where As had 4 Al at 2.48 Å (of which 1 Al is now 3.23 Å away), and lies 0.9 Å off the site, and one Al atom has moved 1.1 Å towards the defect's site.", "These energies put the crystal 32 meV per atom above its competing phases of other formulas, so it is taken as level with them, which narrows the chemical potentials' range or fixes them."], "on_the_method": {"known_error": "Twenty donors' levels were 0.15 eV from measured ones on average, but the seven deeper than 0.1 eV were 0.4 off and the worst 1.4; formation energies were 0.5 eV off for Schottky and Frenkel pairs, nearly all in halides, and a like calculation of neutral oxygen vacancies was 0.8 eV off."}}, "run_times": {"this_property": ["Our DFT code, r²SCAN single point, 2 runs (8 atoms): 10 s (50 k-points) and 10 s (243 k-points) on 4 vCPUs.", "Our DFT code, r²SCAN single point with band energies, 2 runs (8 atoms, 50 k-points): 9 s (bands at 10 k-points) and 12 s (bands at 42 k-points) on 4 vCPUs (AMD EPYC).", "Our DFT code, HSE06 single point with band energies (8 atoms, 147 k-points, bands at 3 k-points): 1.8 min on 16 vCPUs (AMD EPYC).", "Our DFT code, r²SCAN single point with band energies (8 atoms, 147 k-points, bands at 4 k-points): 8 s on 4 vCPUs (AMD EPYC).", "Our DFT code, r²SCAN DFPT Γ-point phonons, permittivity and Born charges with their ground state (8 atoms, 128 k-points, 432-point k-mesh for the density and further k-points of its own for the field's response): 54 s on 16 vCPUs (AMD EPYC).", "pydefect, finite-size charge corrections, 11 runs: 2 to 3 s each on 4 vCPUs (AMD EPYC), summing to 23 s.", "Its runs, timed or not, include those on the perfect crystal, and any on an element, but not those behind its hull of competing phases."]}}